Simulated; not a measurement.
{"formula": "Cu4Mg2V6O21", "space_group": "P1", "property": "magnetic ground state among collinear orders", "method": {"name": "r²SCAN", "program": "dft", "known_error": "On insulators without a U in our tests, it told rightly whether a magnet has a net moment or is an antiferromagnet in 124 of 135, missed measured ordered moments by 0.4 μB on average, and gave an order to 9 of 22 that really have none. Its competing phases and elements may have used any of our builds. Put on one zero, their energies agreed within 0.13 meV per atom in nine of ten, but about one magnetic run in fifty ended in another state."}, "notes": ["The moments are spins alone, and a site's is that within a sphere whose radius is about 0.4 of its atom's shortest bond.", "A label such as Cu1 counts that element's sites, in the structure's order."], "caution": "Some of these results are doubtful; see the notes after them.", "structure": {"cell": {"a": 5.537, "b": 5.583, "c": 28.582, "alpha": 94.05, "beta": 93.72, "gamma": 92.8}, "sites": [["Cu", "1a", 0, 0, 0], ["Cu", "1a", 0.0145, 0.315, 0.833], ["Cu", "1a", 0.118, 0.4186, 0.3425], ["Cu", "1a", 0.328, 0.3327, 0.6669], ["Cu", "1a", 0.3433, 0.6487, 0.4996], ["Cu", "1a", 0.4639, 0.7479, 0.009], ["Cu", "1a", 0.6856, 0.982, 0.1663], ["Cu", "1a", 0.7918, 0.0804, 0.6757], ["Mg", "1a", 0.1253, 0.1324, 0.5123], ["Mg", "1a", 0.468, 0.4652, 0.1779], ["Mg", "1a", 0.6337, 0.6387, 0.3303], ["Mg", "1a", 0.7973, 0.7981, 0.8451], ["V", "1a", 0.0423, 0.6344, 0.7421], ["V", "1a", 0.0857, 0.776, 0.6006], ["V", "1a", 0.1335, 0.7313, 0.0998], ["V", "1a", 0.319, 0.0152, 0.9077], ["V", "1a", 0.3648, 0.9714, 0.4087], ["V", "1a", 0.4288, 0.1143, 0.2679], ["V", "1a", 0.4611, 0.0627, 0.7666], ["V", "1a", 0.647, 0.3474, 0.5745], ["V", "1a", 0.7147, 0.3019, 0.0753], ["V", "1a", 0.7564, 0.4433, 0.9338], ["V", "1a", 0.7884, 0.3929, 0.4326], ["V", "1a", 0.9896, 0.6756, 0.2406], ["O", "1a", 0.0327, 0.3925, 0.4703], ["O", "1a", 0.0545, 0.0265, 0.6363], ["O", "1a", 0.0615, 0.0397, 0.8717], ["O", "1a", 0.0591, 0.3861, 0.705], ["O", "1a", 0.1423, 0.9609, 0.2542], ["O", "1a", 0.1681, 0.4999, 0.2117], ["O", "1a", 0.2054, 0.176, 0.383], ["O", "1a", 0.1965, 0.8422, 0.0458], ["O", "1a", 0.2178, 0.8478, 0.55], ["O", "1a", 0.2465, 0.9095, 0.4619], ["O", "1a", 0.2527, 0.5845, 0.6284], ["O", "1a", 0.2622, 0.9014, 0.9614], ["O", "1a", 0.2579, 0.2254, 0.7922], ["O", "1a", 0.3406, 0.7606, 0.7562], ["O", "1a", 0.3835, 0.7286, 0.1359], ["O", "1a", 0.3666, 0.726, 0.3713], ["O", "1a", 0.3897, 0.374, 0.5386], ["O", "1a", 0.394, 0.3713, 0.3031], ["O", "1a", 0.4627, 0.3039, 0.9185], ["O", "1a", 0.5002, 0.8376, 0.8802], ["O", "1a", 0.5245, 0.174, 0.7126], ["O", "1a", 0.5515, 0.5014, 0.0491], ["O", "1a", 0.5542, 0.1806, 0.2164], ["O", "1a", 0.5888, 0.2394, 0.1278], ["O", "1a", 0.5899, 0.2342, 0.6282], ["O", "1a", 0.6058, 0.9375, 0.2964], ["O", "1a", 0.5792, 0.5505, 0.4577], ["O", "1a", 0.6689, 0.0906, 0.4204], ["O", "1a", 0.7098, 0.0605, 0.8031], ["O", "1a", 0.7266, 0.6937, 0.9696], ["O", "1a", 0.7308, 0.7083, 0.2051], ["O", "1a", 0.7317, 0.0534, 0.0383], ["O", "1a", 0.7929, 0.6351, 0.5852], ["O", "1a", 0.8266, 0.1678, 0.5471], ["O", "1a", 0.8538, 0.5124, 0.3797], ["O", "1a", 0.8798, 0.8347, 0.7159], ["O", "1a", 0.888, 0.5148, 0.8831], ["O", "1a", 0.9158, 0.5722, 0.7945], ["O", "1a", 0.9228, 0.2506, 0.9614], ["O", "1a", 0.9222, 0.5505, 0.2916], ["O", "1a", 0.9319, 0.8945, 0.1259], ["O", "1a", 1.0126, 0.4293, 0.0893]], "relaxed_in": "r²SCAN", "starting_structure": "a calculated one from the Materials Project"}, "values": {"magnetic_order": "ferrimagnetic", "kind_of_order_is_decided_in_this_method": false, "net_moment_μB_per_formula_unit": 2.0, "magnetisation_T": 0.053, "site_moments_μB": {"Cu1": -0.66, "Cu2": 0.67, "Cu3": 0.68, "Cu4": -0.66, "Cu5": 0.67, "Cu6": 0.67, "Cu7": 0.67, "Cu8": 0.67, "O2": 0.05, "O3": 0.04, "O4": -0.04, "O7": 0.05, "O9": 0.05, "O10": 0.07, "O11": -0.04, "O13": 0.04, "O17": 0.04, "O18": 0.05, "O22": 0.05, "O23": 0.05, "O24": 0.07, "O27": 0.05, "O30": 0.05, "O31": 0.05, "O32": -0.04, "O35": 0.08, "O36": 0.05, "O37": 0.05, "O38": 0.07, "O39": -0.04, "O40": 0.05, "O41": 0.04}, "list_of_orders": [{"order": "the ground state's order (spins opposed in all of the Cu1–Cu6 pairs at 2.98 Å, none of the Cu3–Cu5 pairs at 4.66 Å, none of the Cu2–Cu8 pairs at 4.67 Å, none of the Cu6–Cu7 pairs at 4.67 Å and none of the Cu3–Cu7 pairs at 5.76 Å)", "energy_meV_per_magnetic_atom": -7.7}, {"order": "spins opposed in all of the Cu1–Cu6 pairs at 2.98 Å, none of the Cu3–Cu5 pairs at 4.66 Å, none of the Cu2–Cu8 pairs at 4.67 Å, none of the Cu6–Cu7 pairs at 4.67 Å and all of the Cu3–Cu7 pairs at 5.76 Å", "energy_meV_per_magnetic_atom": -7.6}, {"order": "spins opposed in all of the Cu1–Cu6 pairs at 2.98 Å, all of the Cu3–Cu5 pairs at 4.66 Å, none of the Cu2–Cu8 pairs at 4.67 Å, none of the Cu6–Cu7 pairs at 4.67 Å and none of the Cu3–Cu7 pairs at 5.76 Å", "energy_meV_per_magnetic_atom": -7.5}, {"order": "parallel spins", "energy_meV_per_magnetic_atom": 0}]}, "ground_state": {"method": "r²SCAN", "program": "dft", "energy_above_hull_meV_per_atom": 6}, "notes_on_the_results": {"notes": ["By their coarse meshes of k-points, the list's energies can be several meV off.", "The magnetic order is undecided, since the lowest states are too close to rank with confidence. One of them has opposed spins and no net moment, and the values are for another. Spins are opposed in all of the Cu1–Cu6 pairs at 2.99 Å and in all of the Cu4–Cu8 pairs at 2.99 Å.", "This is the lowest state found from 53 collinear starts. The list's distances and energies, per Cu, are from rougher runs with fewer k-points, on the structure relaxed from parallel spins. With the two compared states relaxed and with the full k-points, this state lies 8.3 meV per Cu below parallel spins. The list leaves out further states, from −7.3 up.", "Without a U, the gap in r²SCAN of a compound with moments on an open d shell can be several times too narrow."]}}